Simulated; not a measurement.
{"series": "Hyperfine couplings: single H atoms in oxygen vacancies in amorphous In–Ga–Zn oxides with In:Zn = 3:1", "what_changes": "Ga's share of the cations, and the rate of cooling where the members' names differ in it", "about": "These values are gathered from the members' own records, and the series may have further members that aren't given here. A pair of members is compared in the methods that have both. The methods disagree on it if two put it in opposite orders, each by more than any stated margin, and it's otherwise too close to tell if one is within that margin. Signs are counted likewise. A percentage is null where the mean size is within the margin. Agreement between methods doesn't show that they're right.", "quantities": [{"quantity": "the mean over a film of the standard deviation of the whole ESR pattern at charge 0 (with one electron trapped on metals), in mT", "methods_and_checks": ["Plane-wave PAW DFT in VASP 6.6.1, with the potentials In_d, Ga_d_GW, Zn, O and H, at 450 eV, in a periodic amorphous cell of about 72 metal atoms, made self-consistent at the one k-point (¼, ¼, ¼). Each run begins with a rough one in PBEsol, which in a charged cell gives a BRMIX warning, as it starts from neutral atoms. Every run is a single point at a structure that r²SCAN relaxed in our DFT code, in a cell that a learned potential had quenched. A defect's structure is a minimum from a search about one site. It needn't be the lowest there, nor its charge the stable one. The cell has one defect for about 100 O, and a uniform background cancels any charge. Its O are matched to the perfect film's by the least movement, which also names any vacant site, and a distance from the defect is from the nearest of that site and its H. r²SCAN and LAK are meta-GGAs, and HSE06 is a screened hybrid. A hyperfine coupling, as ESR or ENDOR sees it, is between the cell's one unpaired electron and a nucleus, with the atoms at rest, scalar relativity and no spin–orbit coupling. It has an isotropic (Fermi contact) part and a dipolar one, and its principal values include both. The core's polarisation is included for O, and left out for the metals. The nuclear g-factors are 5.586 for ¹H, −0.758 for ¹⁷O, 1.231 for ¹¹⁵In, 1.344 for ⁶⁹Ga and 0.350 for ⁶⁷Zn, from PySCF's table. An atom's spin is that within its own sphere, so the atoms' spins add up to less than one, and H's small sphere holds only about 37% of a neutral H atom's. The spread is the share of the atoms over which the spin lies, by the participation ratio of their spins' sizes. The pattern's standard deviation is that in field of all the ESR lines together, resolved splittings included, from the couplings of all the cell's In, Ga and H, taken as those isotopes, over all directions, at a g of 2 and in a much greater field. It isn't one line's width, and where one nucleus gives most of it, ESR may see separate lines. In, Ga and Zn count as bonded to O within 2.65, 2.35 and 2.5 Å, and to H within 2.45, 2.2 and 2.25, and H to O within 1.3. Such a form is almost never the stable one, and many sites have none. Of about 2,100, 99% lay over the mean of the two neighbouring charges in HSE06, and a neutral H atom by 1.7 to 3.2 eV. In eight small radicals in r²SCAN, each element's largest principal values were on average within 3% of those of PySCF with all electrons. In another, whose spin lies in a p orbital of O, r²SCAN's isotropic part there was 50% too large, and HSE06's 4%. At a Zn with spin in its d shell, the core's term that is left out can exceed the isotropic coupling. In six defects' cells in r²SCAN, four k-points moved the largest isotropic coupling by at most 3%, though in three the gap closed, so a larger cell, which wasn't tried, might not hold the electron so. LAK's and HSE06's values are at r²SCAN's structure, and would differ at their own. No second code has repeated a film. Against the largest principal values at ten nuclei, of interstitial Zn in ZnSe, H in CaF₂, muonium in MgO and the radicals ZnH, GaO and InO, HSE06's median miss was 5%, with eight within 30%, which passes our bars of 15% and three quarters. r²SCAN's was 5%, and LAK's 6%. But the only Ga and In among them, in GaO and InO, were 46 and 68% too small in HSE06, 30 and 44% in r²SCAN, and 10 and 12% in LAK. We found no measured coupling of a vacancy, or in a film. Sites with no such form, which can be most of them, give no value. Two sites that lead to one form count once, and a quantity is over those that have it in all its methods. The methods share their atoms, so they can agree on a difference that is only the sample's scatter."], "members": [{"member": "In:Ga:Zn = 3:1:1, cooled at 10 K/ps", "note": "Over 12 values, with a standard error of about 44.1. In 10, the form is shallow in r²SCAN, and may ionise in a larger cell. In 3, the form lies over another that a wider search found at its site. In 4, the form is a separate and much higher structure. In 1, the form relaxes to another structure in HSE06.", "r²SCAN": 303.5, "LAK": 317.6, "HSE06": 326.4}, {"member": "In:Ga:Zn = 3:2:1, cooled at 10 K/ps", "note": "Over 14 values, with a standard error of about 41.8. In 9, the form is shallow in r²SCAN, and may ionise in a larger cell. In 3, the form lies over another that a wider search found at its site. In 4, the form is a separate and much higher structure.", "r²SCAN": 233.9, "LAK": 236.1, "HSE06": 248.2}], "agreement": {"margin": 62.3, "all methods": {"on_each_member's_sign": {"agree": 2, "disagree": 0}, "on_each_pair's_order": {"agree": 1, "disagree": 0}}, "LAK against r²SCAN": {"on_each_member's_sign": {"agree": 2, "disagree": 0}, "on_each_pair's_order": {"agree": 1, "disagree": 0}, "mean_difference": 8.15, "mean_absolute_difference_as_percent_of_the_mean_size": 3.0, "mean_absolute_difference_in_changes_between_members_as_percent_of_their_mean_size": 17.1}, "HSE06 against r²SCAN": {"on_each_member's_sign": {"agree": 2, "disagree": 0}, "on_each_pair's_order": {"agree": 1, "disagree": 0}, "mean_difference": 18.6, "mean_absolute_difference_as_percent_of_the_mean_size": 6.9, "mean_absolute_difference_in_changes_between_members_as_percent_of_their_mean_size": 12.4}}}, {"quantity": "the mean over a film of ¹H's isotropic coupling at an H that isn't a hydroxyl's at charge 0 (with one electron trapped on metals), in MHz", "methods_and_checks": ["Plane-wave PAW DFT in VASP 6.6.1, with the potentials In_d, Ga_d_GW, Zn, O and H, at 450 eV, in a periodic amorphous cell of about 72 metal atoms, made self-consistent at the one k-point (¼, ¼, ¼). Each run begins with a rough one in PBEsol, which in a charged cell gives a BRMIX warning, as it starts from neutral atoms. Every run is a single point at a structure that r²SCAN relaxed in our DFT code, in a cell that a learned potential had quenched. A defect's structure is a minimum from a search about one site. It needn't be the lowest there, nor its charge the stable one. The cell has one defect for about 100 O, and a uniform background cancels any charge. Its O are matched to the perfect film's by the least movement, which also names any vacant site, and a distance from the defect is from the nearest of that site and its H. r²SCAN and LAK are meta-GGAs, and HSE06 is a screened hybrid. A hyperfine coupling, as ESR or ENDOR sees it, is between the cell's one unpaired electron and a nucleus, with the atoms at rest, scalar relativity and no spin–orbit coupling. It has an isotropic (Fermi contact) part and a dipolar one, and its principal values include both. The core's polarisation is included for O, and left out for the metals. The nuclear g-factors are 5.586 for ¹H, −0.758 for ¹⁷O, 1.231 for ¹¹⁵In, 1.344 for ⁶⁹Ga and 0.350 for ⁶⁷Zn, from PySCF's table. An atom's spin is that within its own sphere, so the atoms' spins add up to less than one, and H's small sphere holds only about 37% of a neutral H atom's. The spread is the share of the atoms over which the spin lies, by the participation ratio of their spins' sizes. The pattern's standard deviation is that in field of all the ESR lines together, resolved splittings included, from the couplings of all the cell's In, Ga and H, taken as those isotopes, over all directions, at a g of 2 and in a much greater field. It isn't one line's width, and where one nucleus gives most of it, ESR may see separate lines. In, Ga and Zn count as bonded to O within 2.65, 2.35 and 2.5 Å, and to H within 2.45, 2.2 and 2.25, and H to O within 1.3. Such a form is almost never the stable one, and many sites have none. Of about 2,100, 99% lay over the mean of the two neighbouring charges in HSE06, and a neutral H atom by 1.7 to 3.2 eV. In eight small radicals in r²SCAN, each element's largest principal values were on average within 3% of those of PySCF with all electrons. In another, whose spin lies in a p orbital of O, r²SCAN's isotropic part there was 50% too large, and HSE06's 4%. At a Zn with spin in its d shell, the core's term that is left out can exceed the isotropic coupling. In six defects' cells in r²SCAN, four k-points moved the largest isotropic coupling by at most 3%, though in three the gap closed, so a larger cell, which wasn't tried, might not hold the electron so. LAK's and HSE06's values are at r²SCAN's structure, and would differ at their own. No second code has repeated a film. Against the largest principal values at ten nuclei, of interstitial Zn in ZnSe, H in CaF₂, muonium in MgO and the radicals ZnH, GaO and InO, HSE06's median miss was 5%, with eight within 30%, which passes our bars of 15% and three quarters. r²SCAN's was 5%, and LAK's 6%. But the only Ga and In among them, in GaO and InO, were 46 and 68% too small in HSE06, 30 and 44% in r²SCAN, and 10 and 12% in LAK. We found no measured coupling of a vacancy, or in a film. Sites with no such form, which can be most of them, give no value. Two sites that lead to one form count once, and a quantity is over those that have it in all its methods. The methods share their atoms, so they can agree on a difference that is only the sample's scatter."], "members": [{"member": "In:Ga:Zn = 3:1:1, cooled at 10 K/ps", "note": "Over 12 values, with a standard error of about 17. In 10, the form is shallow in r²SCAN, and may ionise in a larger cell. In 3, the form lies over another that a wider search found at its site. In 4, the form is a separate and much higher structure. In 1, the form relaxes to another structure in HSE06.", "r²SCAN": 92.0, "LAK": 85.0, "HSE06": 80.0}, {"member": "In:Ga:Zn = 3:2:1, cooled at 10 K/ps", "note": "Over 14 values, with a standard error of about 20. In 9, the form is shallow in r²SCAN, and may ionise in a larger cell. In 3, the form lies over another that a wider search found at its site. In 4, the form is a separate and much higher structure.", "r²SCAN": 73.0, "LAK": 66.0, "HSE06": 65.0}], "agreement": {"margin": 28.0, "all methods": {"on_each_member's_sign": {"agree": 2, "disagree": 0}, "on_each_pair's_order": {"agree": 0, "disagree": 0, "too_close_to_tell": 1}}, "LAK against r²SCAN": {"on_each_member's_sign": {"agree": 2, "disagree": 0}, "on_each_pair's_order": {"agree": 0, "disagree": 0, "too_close_to_tell": 1}, "mean_difference": -7.0, "mean_absolute_difference_as_percent_of_the_mean_size": 8.5, "mean_absolute_difference_in_changes_between_members_as_percent_of_their_mean_size": null}, "HSE06 against r²SCAN": {"on_each_member's_sign": {"agree": 2, "disagree": 0}, "on_each_pair's_order": {"agree": 0, "disagree": 0, "too_close_to_tell": 1}, "mean_difference": -10.0, "mean_absolute_difference_as_percent_of_the_mean_size": 12.1, "mean_absolute_difference_in_changes_between_members_as_percent_of_their_mean_size": null}}}, {"quantity": "the mean over a film of ¹¹⁵In's isotropic coupling at the metal with the most spin at charge 0 (with one electron trapped on metals), in MHz", "methods_and_checks": ["Plane-wave PAW DFT in VASP 6.6.1, with the potentials In_d, Ga_d_GW, Zn, O and H, at 450 eV, in a periodic amorphous cell of about 72 metal atoms, made self-consistent at the one k-point (¼, ¼, ¼). Each run begins with a rough one in PBEsol, which in a charged cell gives a BRMIX warning, as it starts from neutral atoms. Every run is a single point at a structure that r²SCAN relaxed in our DFT code, in a cell that a learned potential had quenched. A defect's structure is a minimum from a search about one site. It needn't be the lowest there, nor its charge the stable one. The cell has one defect for about 100 O, and a uniform background cancels any charge. Its O are matched to the perfect film's by the least movement, which also names any vacant site, and a distance from the defect is from the nearest of that site and its H. r²SCAN and LAK are meta-GGAs, and HSE06 is a screened hybrid. A hyperfine coupling, as ESR or ENDOR sees it, is between the cell's one unpaired electron and a nucleus, with the atoms at rest, scalar relativity and no spin–orbit coupling. It has an isotropic (Fermi contact) part and a dipolar one, and its principal values include both. The core's polarisation is included for O, and left out for the metals. The nuclear g-factors are 5.586 for ¹H, −0.758 for ¹⁷O, 1.231 for ¹¹⁵In, 1.344 for ⁶⁹Ga and 0.350 for ⁶⁷Zn, from PySCF's table. An atom's spin is that within its own sphere, so the atoms' spins add up to less than one, and H's small sphere holds only about 37% of a neutral H atom's. The spread is the share of the atoms over which the spin lies, by the participation ratio of their spins' sizes. The pattern's standard deviation is that in field of all the ESR lines together, resolved splittings included, from the couplings of all the cell's In, Ga and H, taken as those isotopes, over all directions, at a g of 2 and in a much greater field. It isn't one line's width, and where one nucleus gives most of it, ESR may see separate lines. In, Ga and Zn count as bonded to O within 2.65, 2.35 and 2.5 Å, and to H within 2.45, 2.2 and 2.25, and H to O within 1.3. Such a form is almost never the stable one, and many sites have none. Of about 2,100, 99% lay over the mean of the two neighbouring charges in HSE06, and a neutral H atom by 1.7 to 3.2 eV. In eight small radicals in r²SCAN, each element's largest principal values were on average within 3% of those of PySCF with all electrons. In another, whose spin lies in a p orbital of O, r²SCAN's isotropic part there was 50% too large, and HSE06's 4%. At a Zn with spin in its d shell, the core's term that is left out can exceed the isotropic coupling. In six defects' cells in r²SCAN, four k-points moved the largest isotropic coupling by at most 3%, though in three the gap closed, so a larger cell, which wasn't tried, might not hold the electron so. LAK's and HSE06's values are at r²SCAN's structure, and would differ at their own. No second code has repeated a film. Against the largest principal values at ten nuclei, of interstitial Zn in ZnSe, H in CaF₂, muonium in MgO and the radicals ZnH, GaO and InO, HSE06's median miss was 5%, with eight within 30%, which passes our bars of 15% and three quarters. r²SCAN's was 5%, and LAK's 6%. But the only Ga and In among them, in GaO and InO, were 46 and 68% too small in HSE06, 30 and 44% in r²SCAN, and 10 and 12% in LAK. We found no measured coupling of a vacancy, or in a film. Sites with no such form, which can be most of them, give no value. Two sites that lead to one form count once, and a quantity is over those that have it in all its methods. The methods share their atoms, so they can agree on a difference that is only the sample's scatter."], "members": [{"member": "In:Ga:Zn = 3:1:1, cooled at 10 K/ps", "note": "Over 8 values, with a standard error of about 399. In 6, the form is shallow in r²SCAN, and may ionise in a larger cell. In 2, the form lies over another that a wider search found at its site. In 2, the form is a separate and much higher structure.", "r²SCAN": 3577.0, "LAK": 3772.0, "HSE06": 3865.0}, {"member": "In:Ga:Zn = 3:2:1, cooled at 10 K/ps", "note": "Over 8 values, with a standard error of about 466. In 6, the form is shallow in r²SCAN, and may ionise in a larger cell. In 2, the form lies over another that a wider search found at its site. In 3, the form is a separate and much higher structure.", "r²SCAN": 3005.0, "LAK": 3045.0, "HSE06": 3213.0}], "agreement": {"margin": 660.0, "all methods": {"on_each_member's_sign": {"agree": 2, "disagree": 0}, "on_each_pair's_order": {"agree": 0, "disagree": 0, "too_close_to_tell": 1}}, "LAK against r²SCAN": {"on_each_member's_sign": {"agree": 2, "disagree": 0}, "on_each_pair's_order": {"agree": 0, "disagree": 0, "too_close_to_tell": 1}, "mean_difference": 118.0, "mean_absolute_difference_as_percent_of_the_mean_size": 3.6, "mean_absolute_difference_in_changes_between_members_as_percent_of_their_mean_size": null}, "HSE06 against r²SCAN": {"on_each_member's_sign": {"agree": 2, "disagree": 0}, "on_each_pair's_order": {"agree": 0, "disagree": 0, "too_close_to_tell": 1}, "mean_difference": 248.0, "mean_absolute_difference_as_percent_of_the_mean_size": 7.5, "mean_absolute_difference_in_changes_between_members_as_percent_of_their_mean_size": null}}}, {"quantity": "the mean over a film of ⁶⁹Ga's isotropic coupling at the metal with the most spin at charge 0 (with one electron trapped on metals), in MHz", "methods_and_checks": ["Plane-wave PAW DFT in VASP 6.6.1, with the potentials In_d, Ga_d_GW, Zn, O and H, at 450 eV, in a periodic amorphous cell of about 72 metal atoms, made self-consistent at the one k-point (¼, ¼, ¼). Each run begins with a rough one in PBEsol, which in a charged cell gives a BRMIX warning, as it starts from neutral atoms. Every run is a single point at a structure that r²SCAN relaxed in our DFT code, in a cell that a learned potential had quenched. A defect's structure is a minimum from a search about one site. It needn't be the lowest there, nor its charge the stable one. The cell has one defect for about 100 O, and a uniform background cancels any charge. Its O are matched to the perfect film's by the least movement, which also names any vacant site, and a distance from the defect is from the nearest of that site and its H. r²SCAN and LAK are meta-GGAs, and HSE06 is a screened hybrid. A hyperfine coupling, as ESR or ENDOR sees it, is between the cell's one unpaired electron and a nucleus, with the atoms at rest, scalar relativity and no spin–orbit coupling. It has an isotropic (Fermi contact) part and a dipolar one, and its principal values include both. The core's polarisation is included for O, and left out for the metals. The nuclear g-factors are 5.586 for ¹H, −0.758 for ¹⁷O, 1.231 for ¹¹⁵In, 1.344 for ⁶⁹Ga and 0.350 for ⁶⁷Zn, from PySCF's table. An atom's spin is that within its own sphere, so the atoms' spins add up to less than one, and H's small sphere holds only about 37% of a neutral H atom's. The spread is the share of the atoms over which the spin lies, by the participation ratio of their spins' sizes. The pattern's standard deviation is that in field of all the ESR lines together, resolved splittings included, from the couplings of all the cell's In, Ga and H, taken as those isotopes, over all directions, at a g of 2 and in a much greater field. It isn't one line's width, and where one nucleus gives most of it, ESR may see separate lines. In, Ga and Zn count as bonded to O within 2.65, 2.35 and 2.5 Å, and to H within 2.45, 2.2 and 2.25, and H to O within 1.3. Such a form is almost never the stable one, and many sites have none. Of about 2,100, 99% lay over the mean of the two neighbouring charges in HSE06, and a neutral H atom by 1.7 to 3.2 eV. In eight small radicals in r²SCAN, each element's largest principal values were on average within 3% of those of PySCF with all electrons. In another, whose spin lies in a p orbital of O, r²SCAN's isotropic part there was 50% too large, and HSE06's 4%. At a Zn with spin in its d shell, the core's term that is left out can exceed the isotropic coupling. In six defects' cells in r²SCAN, four k-points moved the largest isotropic coupling by at most 3%, though in three the gap closed, so a larger cell, which wasn't tried, might not hold the electron so. LAK's and HSE06's values are at r²SCAN's structure, and would differ at their own. No second code has repeated a film. Against the largest principal values at ten nuclei, of interstitial Zn in ZnSe, H in CaF₂, muonium in MgO and the radicals ZnH, GaO and InO, HSE06's median miss was 5%, with eight within 30%, which passes our bars of 15% and three quarters. r²SCAN's was 5%, and LAK's 6%. But the only Ga and In among them, in GaO and InO, were 46 and 68% too small in HSE06, 30 and 44% in r²SCAN, and 10 and 12% in LAK. We found no measured coupling of a vacancy, or in a film. Sites with no such form, which can be most of them, give no value. Two sites that lead to one form count once, and a quantity is over those that have it in all its methods. The methods share their atoms, so they can agree on a difference that is only the sample's scatter."], "members": [{"member": "In:Ga:Zn = 3:1:1, cooled at 10 K/ps", "note": "Over 4 values, with a standard error of about 593. In 4, the form is shallow in r²SCAN, and may ionise in a larger cell. In 2, the form is a separate and much higher structure. In 1, the form lies over another that a wider search found at its site. In 1, the form relaxes to another structure in HSE06.", "r²SCAN": 2679.0, "LAK": 2835.0, "HSE06": 2773.0}, {"member": "In:Ga:Zn = 3:2:1, cooled at 10 K/ps", "note": "Over 6 values, with a standard error of about 303. In 3, the form is shallow in r²SCAN, and may ionise in a larger cell. In 1, the form is a separate and much higher structure. In 1, the form lies over another that a wider search found at its site.", "r²SCAN": 1933.0, "LAK": 2056.0, "HSE06": 2009.0}], "agreement": {"margin": 838.0, "all methods": {"on_each_member's_sign": {"agree": 2, "disagree": 0}, "on_each_pair's_order": {"agree": 0, "disagree": 0, "too_close_to_tell": 1}}, "LAK against r²SCAN": {"on_each_member's_sign": {"agree": 2, "disagree": 0}, "on_each_pair's_order": {"agree": 0, "disagree": 0, "too_close_to_tell": 1}, "mean_difference": 140.0, "mean_absolute_difference_as_percent_of_the_mean_size": 6.0, "mean_absolute_difference_in_changes_between_members_as_percent_of_their_mean_size": null}, "HSE06 against r²SCAN": {"on_each_member's_sign": {"agree": 2, "disagree": 0}, "on_each_pair's_order": {"agree": 0, "disagree": 0, "too_close_to_tell": 1}, "mean_difference": 85.0, "mean_absolute_difference_as_percent_of_the_mean_size": 3.7, "mean_absolute_difference_in_changes_between_members_as_percent_of_their_mean_size": null}}}]}